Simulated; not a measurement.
{"formula": "LiAlSi2O6", "space_group": "C2/c", "property": "self-trapping of a carrier as a small polaron", "of": {"carrier": "electron"}, "method": {"name": "r²SCAN supercell at one k-point, searched from several distortions in PBEsol, with the carrier's self-interaction avoided by taking its energy from an orbital of the distorted, neutral cell and its forces from a run with a twentieth of it, and corrected for the cell's size", "program": "VASP 6.6.1, with our DFT code for the permittivities, and pydefect 0.10.1 for the correction", "known_error": "In 34 cases in oxides and halides, of which only three were free holes, it agreed with measurement on whether a carrier traps itself."}, "notes": ["The remaining notes are on the crystal's structure and ground state.", "The gap in r²SCAN is typically 20 to 30% too narrow, by our tests."], "caution": "Some of these results are doubtful; see the notes after them.", "values": {"trapping_energy_eV": null}, "structure": {"cell": {"a": 9.495, "b": 8.388, "c": 5.221, "beta": 110.42}, "sites": [["Li", "4e", 0, 0.2284, 0.25], ["Al", "4e", 0, 0.5929, 0.25], ["Si", "8f", 0.2061, 0.0937, 0.7416], ["O", "8f", 0.1095, 0.4171, 0.1416], ["O", "8f", 0.1348, 0.2673, 0.6997], ["O", "8f", 0.1441, 0.0158, 0.4367]], "relaxed_in": "r²SCAN", "starting_structure": "a measured one from the Crystallography Open Database"}, "ground_state": {"method": "r²SCAN", "program": "our DFT code", "energy_above_hull_meV_per_atom": 7, "magnetic_order": "none"}, "notes_on_the_results": {"notes": ["The supercell has 80 atoms, and its images lie 9.5 Å apart. In that cell, at one mean-value k-point, away from Γ, VASP relaxed two starting distortions with PBEsol, and then with r²SCAN the lowest that stayed localised. In r²SCAN, at that k-point, the undistorted cell's lowest empty orbital is 66% on O, 14% on Si, 11% on Al and 9% on Li, counting only what lies within spheres about the atoms, which would miss much of it if it is s-like. The electron's level is the energy of the lowest empty orbital of the distorted, neutral cell.", "The numbers below aren't settled, and the electron may not be trapped at all, since it is spread over many atoms, and bound only by the correction for the cell's size.", "The electron traps itself, and gains 0.45 eV over a free one at the conduction-band bottom. Its level lies 3.50 eV below that edge, and the distortion costs 3.05 eV of that. But little of this electron lies on any one atom. Beside defects, such electrons came out up to 1 eV deeper than in HSE06, so it may really be free.", "19% of its orbital is on one O, with 25% in all on two Si and 40% in all on four more O nearby. The first O's bond to Si, of 1.59 Å, lengthens by 0.04 Å, its bond to Al, of 1.82 Å, shortens by 0.03 Å, and its bond to Li, of 2.27 Å, shortens by 0.38 Å. The O moves 0.42 Å relative to those neighbours.", "These energies already include pydefect's correction for the cell's small size, mostly for the ions' polarisation beyond it. It lowers the electron's energy by 0.54 eV and deepens its level by 1.08 eV, but those parts depend on the supercell, and only the totals belong to the crystal. The correction uses a high-frequency permittivity of 2.7 to 2.8 by axis, and a static permittivity of 7.0 to 13.4 by axis.", "Hopping barrier: not settled, since at a hop's midpoint the carrier spreads too far for this cell to show whether it is still bound."]}, "run_times": {"this_property": ["Our DFT code, r²SCAN single point (20 atoms, 48 k-points): 7 s on 4 vCPUs (AMD EPYC).", "Our DFT code, r²SCAN DFPT Γ-point phonons, permittivity and Born charges with their ground state (20 atoms, 48 k-points, further k-points of its own for the field's response): 26 s on 16 vCPUs (AMD EPYC).", "pydefect, finite-size charge corrections, 2 runs: 3 to 4 s each on 4 vCPUs (AMD EPYC)."]}}